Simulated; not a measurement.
{"formula": "C6H4N2O7U", "space_group": "P2_12_12_1", "property": "Bader charges", "method": {"name": "r²SCAN+rVV10, with Bader's analysis of the density", "program": "our DFT code", "known_error": "In our tests on over 100 crystals, our DFT code's and VASP's mean charges of an element differed by 0.01 e in the median, and by about 0.3 e at most, in perchlorates, where our DFT code's match a calculation with all the electrons."}, "notes": ["Sites are numbered by element in the order of the structure's list, and are given only where an element's atoms differ by 0.05 e or more.", "A Bader charge is not an oxidation state: in a salt it's usually smaller, and in an alloy it also counts how the atoms share the space.", "Our own script averages the atoms' charges, and gives any maximum of the density on a bond between two like atoms of a non-metal or metalloid to those atoms.", "The values leave out spin–orbit coupling.", "The remaining notes are on the crystal's structure and ground state.", "Where empty 5f levels set the gap, that in r²SCAN+rVV10 can be far narrower than a hybrid functional's, and we haven't tested it against measurement.", "With spin–orbit coupling a gap in r²SCAN+rVV10 is usually too narrow, so it needn't be nearer the real one than the gap without."], "caution": "The crystal's structure or ground state is in some doubt; see the notes after the results.", "values": {"mean_charges_e": {"U": 3.1, "C": 0.99, "O": -1.15, "N": -1.29, "H": 0.4}, "charges_of_unlike_sites_e": {"C1": 1.77, "C2": 0.57, "C3": 0.6, "C4": 0.58, "C5": 0.61, "C6": 1.78, "O1": -1.23, "O2": -1.26, "O3": -0.92, "O4": -1.23, "O5": -1.26, "O6": -1.24, "O7": -0.9, "N1": -1.32, "N2": -1.26, "H1": 0.16, "H2": 0.64, "H3": 0.15, "H4": 0.66}, "mean_basin_volumes_Å3": {"U": 14.8, "C": 7.4, "O": 17.0, "N": 13.4, "H": 3.5}}, "structure": {"cell": {"a": 8.826, "b": 9.85, "c": 10.294}, "sites": [["U", "4a", 0.0931, 0.0835, 0.46], ["C", "4a", 0.01, 0.3719, 0.3063], ["C", "4a", 0.0535, 0.4279, 0.4354], ["C", "4a", 0.059, 0.5648, 0.4676], ["C", "4a", 0.1256, 0.3713, 0.6414], ["C", "4a", 0.1296, 0.5085, 0.6742], ["C", "4a", 0.1621, 0.2556, 0.7308], ["O", "4a", 0.0059, 0.2445, 0.2981], ["O", "4a", 0.0177, 0.9521, 0.285], ["O", "4a", 0.0939, 0.566, 0.9783], ["O", "4a", 0.1668, 0.1403, 0.6739], ["O", "4a", 0.1871, 0.8664, 0.5274], ["O", "4a", 0.183, 0.2785, 0.8475], ["O", "4a", 0.2222, 0.8921, 0.8965], ["N", "4a", 0.089, 0.3333, 0.5221], ["N", "4a", 0.0984, 0.6044, 0.587], ["H", "4a", 0.0324, 0.6421, 0.3961], ["H", "4a", 0.1387, 0.7901, 0.5737], ["H", "4a", 0.1582, 0.5396, 0.7722], ["H", "4a", 0.2537, 0.1792, 0.9565]], "relaxed_in": "r²SCAN+rVV10", "starting_structure": "a measured one from the Crystallography Open Database"}, "ground_state": {"method": "r²SCAN+rVV10", "program": "our DFT code", "energy_above_hull_meV_per_atom": 167, "magnetic_order": "none"}, "notes_on_the_results": {"notes": ["The basins leave out 2% of the cell, where the density is under 0.001 electrons per bohr³.", "The remaining notes are on the crystal's structure and ground state.", "An estimate puts this formula's other structure higher. It rests on a stored DFT result in our DFT code's r²SCAN, shifted by a fit to the scale of our DFT code's r²SCAN+rVV10. Only the shift depends on a structure that a learned potential relaxed.", "The ground state's band edges weren't searched for again with spin–orbit coupling, so its gap with that may be too wide."]}, "run_times": {"this_property": ["Our DFT code, r²SCAN+rVV10 single point with Bader charges (80 atoms, 54 k-points): 70 s on 16 vCPUs (AMD EPYC)."]}}